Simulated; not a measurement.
{"material": "amorphous B₀.₆Be₀.₄O₁.₃ on 4H-SiC", "family": "amorphous insulators on GaN and silicon carbide", "design": {"channel": "4H-SiC", "host": "B", "guest": "Be", "share": 0.4, "nitrogen": 0}, "what": "one periodic stack of amorphous B₀.₆Be₀.₄O₁.₃ and 4H-SiC(0001), with two interfaces", "formula": "Be23B34C120H24O86Si120", "method": "Quenched from the melt with the learned potential PET-MAD, and partly relaxed in r²SCAN with the channel's inner planes held. The barriers use this stack's line-up, HSE06 edges for the channel, and dielectric-dependent PBE0 edges for the vibrating glass. The channel is two mirrored halves, whose backs are capped with hydrogen and face each other across a gap.", "check_against_measurements": {"summary": "Barriers for holes were compared with 18 photoemission values from three groups, mostly of simple oxides on GaN. A change of insulator within one group's values was 0.63 eV off, against 1.03 eV for predicting no change, but among the metal oxides alone it was hardly better than predicting no change. Barriers for electrons failed the same check (1.6 eV off, no better than no change), and oxynitrides, the interface's own dipole and the other properties are unchecked.", "properties": {"barrier for holes": {"bar": "missed, with an error in a change of 0.63 eV, where 0.5 was allowed and predicting no change gives 1.03", "least_change_taken_as_resolved": "0.65 eV"}}, "failed": {"barrier for electrons": "an error in a change of 1.63 eV, against a bar of 0.50 and 1.60 for predicting no change"}}, "known_limit": "Against 12 measured cases on GaN and SiC, ten of this method's conduction edges were within about 0.8 eV, as often high as low. MgO's was about 3 eV too low, and that of an oxide of Al and Ti 1.5 eV too high. So a change in the barrier for electrons between insulators was no better than predicting none.", "caveats": ["By our own rule, a cell is partly crystallised if its cations' strongest Bragg peak is over half a perfect crystal's. Glassy ones have 0.15 to 0.4 of it, and some lie between.", "The hybrid's gaps of these glasses can miss those of real films by about 2 eV either way. Silica's is 9.9 eV against a measured 8.9 (Afanas'ev and Stesmans, 2000), and MgO's barriers on GaN are 2.3 eV for holes and 0.1 for electrons, against a measured 1.2 and 2.8 (Supardan and colleagues, 2019)."], "quench_ps": 13.8, "partly_crystallised": false, "strongest_bragg_peak_of_the_cations": 0.129, "barriers_ev": {"electrons": 2.278, "holes": 3.776}, "r2scan_gap_at_one_k_point_ev": 2.087, "largest_force_left_ev_angstrom": 0.088, "structure_from_learned_potential": {"lattice_angstrom": [[9.228, 5.328, 0.0], [-9.228, 5.328, 0.0], [0.0, 0.0, 47.385]], "sites_fractional": [["Si", 0.9997, 0.5004, 0.5792], ["Si", 0.1605, 0.8328, 0.5778], ["Si", 0.0043, 0.0121, 0.5789], ["Si", 0.1665, 0.3351, 0.5763], ["Si", 0.3262, 0.665, 0.5805], ["Si", 0.3383, 0.1759, 0.5788], ["Si", 0.5054, 0.5114, 0.5782], ["Si", 0.6658, 0.8336, 0.577], ["Si", 0.4959, 0.9987, 0.5824], ["Si", 0.6597, 0.3343, 0.5801], ["Si", 0.8381, 0.6725, 0.5769], ["Si", 0.8304, 0.1668, 0.5808], ["C", 0.1644, 0.6684, 0.5648], ["C", 0.3321, 0.0026, 0.5671], ["C", 0.1705, 0.1706, 0.5644], ["C", 0.3344, 0.5035, 0.5655], ["C", 0.4963, 0.8334, 0.5667], ["C", 0.501, 0.3411, 0.5649], ["C", 0.6706, 0.6705, 0.5638], ["C", 0.8333, 0.003, 0.5658], ["C", 0.6629, 0.1672, 0.5675], ["C", 0.8311, 0.4995, 0.5663], ["C", 0.0004, 0.8421, 0.5645], ["C", 0.9971, 0.3324, 0.5651], ["Si", 0.1666, 0.6668, 0.5254], ["Si", 0.3336, 0.0004, 0.5262], ["Si", 0.1675, 0.1669, 0.5249], ["Si", 0.3337, 0.5009, 0.5254], ["Si", 0.4985, 0.8335, 0.5262], ["Si", 0.5003, 0.3349, 0.5253], ["Si", 0.6673, 0.667, 0.5246], ["Si", 0.8335, 0.0008, 0.5256], ["Si", 0.6659, 0.1665, 0.5266], ["Si", 0.8326, 0.4991, 0.5258], ["Si", 0.0001, 0.8354, 0.525], ["Si", 0.9988, 0.3329, 0.5255], ["C", 0.1667, 0.5, 0.512], ["C", 0.3333, 0.8333, 0.512], ["C", 0.1667, 1.0, 0.512], ["C", 0.3333, 0.3333, 0.512], ["C", 0.5, 0.6667, 0.512], ["C", 0.5, 0.1667, 0.512], ["C", 0.6667, 0.5, 0.512], ["C", 0.8333, 0.8333, 0.512], ["C", 0.6667, 1.0, 0.512], ["C", 0.8333, 0.3333, 0.512], ["C", 0.0, 0.6667, 0.512], ["C", 0.0, 0.1667, 0.512], ["Si", 0.1667, 0.5, 0.4721], ["Si", 0.3333, 0.8333, 0.4721], ["Si", 0.1667, 1.0, 0.4721], ["Si", 0.3333, 0.3333, 0.4721], ["Si", 0.5, 0.6667, 0.4721], ["Si", 0.5, 0.1667, 0.4721], ["Si", 0.6667, 0.5, 0.4721], ["Si", 0.8333, 0.8333, 0.4721], ["Si", 0.6667, 1.0, 0.4721], ["Si", 0.8333, 0.3333, 0.4721], ["Si", 0.0, 0.6667, 0.4721], ["Si", 0.0, 0.1667, 0.4721], ["C", 0.1667, 0.6667, 0.4588], ["C", 0.3333, 0.0, 0.4588], ["C", 0.1667, 0.1667, 0.4588], ["C", 0.3333, 0.5, 0.4588], ["C", 0.5, 0.8333, 0.4588], ["C", 0.5, 0.3333, 0.4588], ["C", 0.6667, 0.6667, 0.4588], ["C", 0.8333, 0.0, 0.4588], ["C", 0.6667, 0.1667, 0.4588], ["C", 0.8333, 0.5, 0.4588], ["C", 0.0, 0.8333, 0.4588], ["C", 0.0, 0.3333, 0.4588], ["Si", 0.1667, 0.6667, 0.4189], ["Si", 0.3333, 0.0, 0.4189], ["Si", 0.1667, 0.1667, 0.4189], ["Si", 0.3333, 0.5, 0.4189], ["Si", 0.5, 0.8333, 0.4189], ["Si", 0.5, 0.3333, 0.4189], ["Si", 0.6667, 0.6667, 0.4189], ["Si", 0.8333, 0.0, 0.4189], ["Si", 0.6667, 0.1667, 0.4189], ["Si", 0.8333, 0.5, 0.4189], ["Si", 0.0, 0.8333, 0.4189], ["Si", 0.0, 0.3333, 0.4189], ["C", 1.0, 0.5, 0.4058], ["C", 0.1667, 0.8333, 0.4058], ["C", 0.0, 0.0, 0.4058], ["C", 0.1667, 0.3333, 0.4058], ["C", 0.3333, 0.6667, 0.4058], ["C", 0.3333, 0.1667, 0.4058], ["C", 0.5, 0.5, 0.4058], ["C", 0.6667, 0.8333, 0.4058], ["C", 0.5, 1.0, 0.4058], ["C", 0.6667, 0.3333, 0.4058], ["C", 0.8333, 0.6667, 0.4058], ["C", 0.8333, 0.1667, 0.4058], ["Si", 1.0, 0.5, 0.3658], ["Si", 0.1667, 0.8333, 0.3658], ["Si", 0.0, 0.0, 0.3658], ["Si", 0.1667, 0.3333, 0.3658], ["Si", 0.3333, 0.6667, 0.3658], ["Si", 0.3333, 0.1667, 0.3658], ["Si", 0.5, 0.5, 0.3658], ["Si", 0.6667, 0.8333, 0.3658], ["Si", 0.5, 1.0, 0.3658], ["Si", 0.6667, 0.3333, 0.3658], ["Si", 0.8333, 0.6667, 0.3658], ["Si", 0.8333, 0.1667, 0.3658], ["C", 0.1667, 0.6667, 0.3525], ["C", 0.3333, 0.0, 0.3525], ["C", 0.1667, 0.1667, 0.3525], ["C", 0.3333, 0.5, 0.3525], ["C", 0.5, 0.8333, 0.3525], ["C", 0.5, 0.3333, 0.3525], ["C", 0.6667, 0.6667, 0.3525], ["C", 0.8333, 0.0, 0.3525], ["C", 0.6667, 0.1667, 0.3525], ["C", 0.8333, 0.5, 0.3525], ["C", 0.0, 0.8333, 0.3525], ["C", 0.0, 0.3333, 0.3525], ["H", 0.1667, 0.6667, 0.3299], ["H", 0.3333, 0.0, 0.3299], ["H", 0.1667, 0.1667, 0.3299], ["H", 0.3333, 0.5, 0.3299], ["H", 0.5, 0.8333, 0.3299], ["H", 0.5, 0.3333, 0.3299], ["H", 0.6667, 0.6667, 0.3299], ["H", 0.8333, 0.0, 0.3299], ["H", 0.6667, 0.1667, 0.3299], ["H", 0.8333, 0.5, 0.3299], ["H", 0.0, 0.8333, 0.3299], ["H", 0.0, 0.3333, 0.3299], ["Si", 0.9945, 0.5, 0.0007], ["Si", 0.1598, 0.8306, 0.0013], ["Si", 0.9974, 0.9939, 0.998], ["Si", 0.1672, 0.3365, 0.9999], ["Si", 0.3344, 0.6661, 0.0008], ["Si", 0.3346, 0.1646, 0.0001], ["Si", 0.5002, 0.5016, 0.0005], ["Si", 0.666, 0.8392, 0.0001], ["Si", 0.4934, 0.0016, 0.0001], ["Si", 0.6728, 0.3383, 0.9997], ["Si", 0.8289, 0.6689, 0.0021], ["Si", 0.8424, 0.1709, 0.9978], ["C", 0.1662, 0.665, 0.0127], ["C", 0.3288, 0.9983, 0.0145], ["C", 0.1661, 0.1668, 0.0113], ["C", 0.334, 0.5, 0.0136], ["C", 0.4975, 0.8361, 0.013], ["C", 0.502, 0.3343, 0.0123], ["C", 0.6625, 0.6691, 0.0138], ["C", 0.8349, 0.0022, 0.0125], ["C", 0.6685, 0.167, 0.0111], ["C", 0.8323, 0.503, 0.0147], ["C", 0.9965, 0.8319, 0.0148], ["C", 0.0019, 0.3369, 0.0135], ["Si", 0.1665, 0.6661, 0.0531], ["Si", 0.3324, 0.9998, 0.0536], ["Si", 0.1661, 0.1662, 0.0523], ["Si", 0.3333, 0.4998, 0.0534], ["Si", 0.4996, 0.8341, 0.0531], ["Si", 0.5005, 0.3335, 0.0528], ["Si", 0.666, 0.6674, 0.0535], ["Si", 0.834, 0.0006, 0.0525], ["Si", 0.6674, 0.1666, 0.0522], ["Si", 0.8332, 0.5004, 0.0538], ["Si", 0.9994, 0.8335, 0.0537], ["Si", 0.0002, 0.3337, 0.0531], ["C", 0.1667, 0.5, 0.0663], ["C", 0.3333, 0.8333, 0.0663], ["C", 0.1667, 1.0, 0.0663], ["C", 0.3333, 0.3333, 0.0663], ["C", 0.5, 0.6667, 0.0663], ["C", 0.5, 0.1667, 0.0663], ["C", 0.6667, 0.5, 0.0663], ["C", 0.8333, 0.8333, 0.0663], ["C", 0.6667, 1.0, 0.0663], ["C", 0.8333, 0.3333, 0.0663], ["C", 0.0, 0.6667, 0.0663], ["C", 0.0, 0.1667, 0.0663], ["Si", 0.1667, 0.5, 0.1063], ["Si", 0.3333, 0.8333, 0.1063], ["Si", 0.1667, 1.0, 0.1063], ["Si", 0.3333, 0.3333, 0.1063], ["Si", 0.5, 0.6667, 0.1063], ["Si", 0.5, 0.1667, 0.1063], ["Si", 0.6667, 0.5, 0.1063], ["Si", 0.8333, 0.8333, 0.1063], ["Si", 0.6667, 1.0, 0.1063], ["Si", 0.8333, 0.3333, 0.1063], ["Si", 0.0, 0.6667, 0.1063], ["Si", 0.0, 0.1667, 0.1063], ["C", 0.1667, 0.6667, 0.1196], ["C", 0.3333, 0.0, 0.1196], ["C", 0.1667, 0.1667, 0.1196], ["C", 0.3333, 0.5, 0.1196], ["C", 0.5, 0.8333, 0.1196], ["C", 0.5, 0.3333, 0.1196], ["C", 0.6667, 0.6667, 0.1196], ["C", 0.8333, 0.0, 0.1196], ["C", 0.6667, 0.1667, 0.1196], ["C", 0.8333, 0.5, 0.1196], ["C", 0.0, 0.8333, 0.1196], ["C", 0.0, 0.3333, 0.1196], ["Si", 0.1667, 0.6667, 0.1594], ["Si", 0.3333, 0.0, 0.1594], ["Si", 0.1667, 0.1667, 0.1594], ["Si", 0.3333, 0.5, 0.1594], ["Si", 0.5, 0.8333, 0.1594], ["Si", 0.5, 0.3333, 0.1594], ["Si", 0.6667, 0.6667, 0.1594], ["Si", 0.8333, 0.0, 0.1594], ["Si", 0.6667, 0.1667, 0.1594], ["Si", 0.8333, 0.5, 0.1594], ["Si", 0.0, 0.8333, 0.1594], ["Si", 0.0, 0.3333, 0.1594], ["C", 1.0, 0.5, 0.1726], ["C", 0.1667, 0.8333, 0.1726], ["C", 0.0, 0.0, 0.1726], ["C", 0.1667, 0.3333, 0.1726], ["C", 0.3333, 0.6667, 0.1726], ["C", 0.3333, 0.1667, 0.1726], ["C", 0.5, 0.5, 0.1726], ["C", 0.6667, 0.8333, 0.1726], ["C", 0.5, 1.0, 0.1726], ["C", 0.6667, 0.3333, 0.1726], ["C", 0.8333, 0.6667, 0.1726], ["C", 0.8333, 0.1667, 0.1726], ["Si", 1.0, 0.5, 0.2125], ["Si", 0.1667, 0.8333, 0.2125], ["Si", 0.0, 0.0, 0.2125], ["Si", 0.1667, 0.3333, 0.2125], ["Si", 0.3333, 0.6667, 0.2125], ["Si", 0.3333, 0.1667, 0.2125], ["Si", 0.5, 0.5, 0.2125], ["Si", 0.6667, 0.8333, 0.2125], ["Si", 0.5, 1.0, 0.2125], ["Si", 0.6667, 0.3333, 0.2125], ["Si", 0.8333, 0.6667, 0.2125], ["Si", 0.8333, 0.1667, 0.2125], ["C", 0.1667, 0.6667, 0.2259], ["C", 0.3333, 0.0, 0.2259], ["C", 0.1667, 0.1667, 0.2259], ["C", 0.3333, 0.5, 0.2259], ["C", 0.5, 0.8333, 0.2259], ["C", 0.5, 0.3333, 0.2259], ["C", 0.6667, 0.6667, 0.2259], ["C", 0.8333, 0.0, 0.2259], ["C", 0.6667, 0.1667, 0.2259], ["C", 0.8333, 0.5, 0.2259], ["C", 0.0, 0.8333, 0.2259], ["C", 0.0, 0.3333, 0.2259], ["H", 0.1667, 0.6667, 0.2484], ["H", 0.3333, 0.0, 0.2484], ["H", 0.1667, 0.1667, 0.2484], ["H", 0.3333, 0.5, 0.2484], ["H", 0.5, 0.8333, 0.2484], ["H", 0.5, 0.3333, 0.2484], ["H", 0.6667, 0.6667, 0.2484], ["H", 0.8333, 0.0, 0.2484], ["H", 0.6667, 0.1667, 0.2484], ["H", 0.8333, 0.5, 0.2484], ["H", 0.0, 0.8333, 0.2484], ["H", 0.0, 0.3333, 0.2484], ["O", 0.9618, 0.6095, 0.8846], ["O", 0.5845, 0.2072, 0.6864], ["Be", 0.1716, 0.8109, 0.9347], ["O", 0.6784, 0.7001, 0.652], ["O", 0.1821, 0.5463, 0.7887], ["O", 0.8034, 0.2135, 0.669], ["B", 0.8686, 0.5001, 0.7019], ["B", 0.1697, 0.3551, 0.6648], ["B", 0.1776, 0.0671, 0.8588], ["O", 0.2996, 0.9817, 0.9285], ["O", 0.5224, 0.9675, 0.6747], ["O", 0.8977, 0.8751, 0.6756], ["O", 0.1249, 0.812, 0.6118], ["B", 0.7302, 0.2745, 0.6771], ["Be", 0.3062, 0.0735, 0.9025], ["O", 0.8341, 0.5073, 0.9264], ["Be", 0.6758, 0.5911, 0.7164], ["B", 0.9341, 0.6282, 0.9109], ["O", 0.7036, 0.3656, 0.9654], ["B", 0.3597, 0.7273, 0.94], ["O", 0.0085, 0.7637, 0.9239], ["O", 0.6096, 0.1619, 0.8074], ["B", 0.1324, 0.5565, 0.6828], ["O", 0.1029, 0.867, 0.6955], ["O", 0.1337, 0.8178, 0.9676], ["B", 0.2874, 0.701, 0.7211], ["O", 0.0363, 0.0099, 0.8492], ["O", 0.5504, 0.3085, 0.8467], ["Be", 0.7997, 0.117, 0.6454], ["O", 0.2252, 0.5543, 0.8801], ["Be", 0.4343, 0.4105, 0.6777], ["O", 0.4374, 0.6492, 0.8332], ["O", 0.7925, 0.0438, 0.8017], ["Be", 0.6528, 0.0548, 0.809], ["Be", 0.4786, 0.5512, 0.8464], ["O", 0.0834, 0.578, 0.8415], ["B", 0.4921, 0.2944, 0.6273], ["O", 0.3327, 0.7908, 0.8185], ["B", 0.9922, 0.8228, 0.6742], ["O", 0.9665, 0.4932, 0.9661], ["Be", 0.3407, 0.4844, 0.9513], ["O", 0.0105, 0.5006, 0.613], ["B", 0.6068, 0.7913, 0.9397], ["O", 0.2844, 0.9479, 0.6584], ["B", 0.0552, 0.8062, 0.78], ["O", 0.3616, 0.2084, 0.6133], ["Be", 0.1509, 0.5295, 0.6269], ["O", 0.3016, 0.1284, 0.8443], ["O", 0.5343, 0.548, 0.6129], ["Be", 0.6643, 0.6193, 0.9506], ["B", 0.0759, 0.4113, 0.7802], ["O", 0.5923, 0.8084, 0.6975], ["O", 0.4859, 0.9901, 0.6164], ["O", 0.0267, 0.9041, 0.7949], ["O", 0.287, 0.3933, 0.6796], ["O", 0.8297, 0.1539, 0.6146], ["B", 0.3721, 0.045, 0.9531], ["O", 0.2292, 0.6966, 0.9279], ["Be", 0.0208, 0.2975, 0.9484], ["B", 0.441, 0.7692, 0.8248], ["B", 0.8742, 0.3458, 0.7445], ["O", 0.3449, 0.6496, 0.9657], ["B", 0.7241, 0.9129, 0.8152], ["O", 0.6546, 0.7109, 0.9273], ["O", 0.7283, 0.9461, 0.6602], ["O", 0.7744, 0.4254, 0.6771], ["B", 0.6458, 0.1522, 0.745], ["O", 0.2663, 0.6536, 0.6933], ["Be", 0.9758, 0.8146, 0.954], ["Be", 0.9811, 0.6393, 0.8536], ["B", 0.6223, 0.6823, 0.625], ["O", 0.8157, 0.6733, 0.9673], ["B", 0.5894, 0.2415, 0.7882], ["B", 0.1023, 0.4961, 0.8616], ["Be", 0.9121, 0.1331, 0.7776], ["O", 0.3146, 0.506, 0.9193], ["O", 0.9122, 0.7148, 0.837], ["O", 0.6238, 0.3284, 0.6145], ["B", 0.5369, 0.729, 0.7225], ["O", 0.9578, 0.1467, 0.8936], ["O", 0.6078, 0.5375, 0.8313], ["Be", 0.4232, 0.9636, 0.6459], ["O", 0.7802, 0.8305, 0.823], ["B", 0.4347, 0.1978, 0.8597], ["B", 0.9926, 0.9403, 0.7667], ["B", 0.5091, 0.0612, 0.6993], ["Be", 0.9566, 0.878, 0.8273], ["B", 0.0849, 0.1908, 0.6258], ["O", 0.0371, 0.2793, 0.7877], ["O", 0.8836, 0.1947, 0.9646], ["O", 0.9918, 0.9615, 0.9648], ["O", 0.6622, 0.8098, 0.6112], ["Be", 0.1275, 0.6229, 0.7645], ["O", 0.5883, 0.366, 0.7969], ["Be", 0.0177, 0.0604, 0.8813], ["O", 0.0016, 0.3559, 0.8676], ["O", 0.6135, 0.6729, 0.7333], ["O", 0.1789, 0.7111, 0.736], ["O", 0.1572, 0.3205, 0.611], ["Be", 0.7561, 0.6755, 0.8307], ["O", 0.8615, 0.6877, 0.6115], ["O", 0.0272, 0.8395, 0.7524], ["B", 0.8355, 0.4566, 0.9525], ["O", 0.0345, 0.3701, 0.9179], ["O", 0.4919, 0.8048, 0.9286], ["Be", 0.1838, 0.6571, 0.8127], ["O", 0.4998, 0.5119, 0.9652], ["O", 0.1682, 0.067, 0.8884], ["O", 0.5713, 0.2042, 0.76], ["O", 0.3508, 0.1497, 0.9657], ["O", 0.0861, 0.7077, 0.7882], ["O", 0.0009, 0.443, 0.758], ["O", 0.5638, 0.4638, 0.6986], ["O", 0.4912, 0.34, 0.6542], ["O", 0.1271, 0.464, 0.6601], ["Be", 0.6047, 0.3724, 0.6797], ["O", 0.588, 0.8964, 0.8227], ["Be", 0.0345, 0.748, 0.7221], ["B", 0.7702, 0.8366, 0.6623], ["O", 0.3591, 0.0041, 0.7061], ["O", 0.0266, 0.0535, 0.6138], ["B", 0.5802, 0.3974, 0.8244], ["O", 0.4415, 0.1576, 0.8859], ["O", 0.1792, 0.3596, 0.9647], ["O", 0.6572, 0.8492, 0.9662], ["O", 0.0807, 0.2142, 0.6542], ["O", 0.9928, 0.7374, 0.6537], ["O", 0.7945, 0.204, 0.7548], ["B", 0.9932, 0.7434, 0.6249], ["B", 0.9941, 0.2863, 0.893], ["O", 0.2996, 0.638, 0.6142], ["O", 0.5947, 0.0615, 0.7231], ["O", 0.8595, 0.6244, 0.7137], ["O", 0.4573, 0.9964, 0.9657], ["B", 0.6085, 0.9074, 0.6785], ["O", 0.8177, 0.3831, 0.7234], ["O", 0.4115, 0.7215, 0.7341], ["Be", 0.1742, 0.5362, 0.9141], ["B", 0.2563, 0.9437, 0.6856], ["B", 0.3283, 0.5096, 0.89], ["O", 0.9474, 0.0268, 0.7602], ["O", 0.4087, 0.4772, 0.8743], ["O", 0.0164, 0.549, 0.6945]]}, "structure_after_r2scan": {"lattice_angstrom": [[9.228, 5.328, 0.0], [-9.228, 5.328, 0.0], [0.0, 0.0, 47.385]], "sites_fractional": [["Si", 0.0016, 0.4989, 0.5791], ["Si", 0.1625, 0.8316, 0.5772], ["Si", 0.0053, 0.0094, 0.5782], ["Si", 0.1677, 0.3331, 0.5761], ["Si", 0.3278, 0.6633, 0.5801], ["Si", 0.3398, 0.1738, 0.5783], ["Si", 0.506, 0.5083, 0.5777], ["Si", 0.6664, 0.8309, 0.5768], ["Si", 0.4979, 0.9969, 0.5816], ["Si", 0.6621, 0.3322, 0.5791], ["Si", 0.8393, 0.6702, 0.5765], ["Si", 0.8321, 0.165, 0.5802], ["C", 0.166, 0.6671, 0.5646], ["C", 0.3337, 0.0012, 0.5669], ["C", 0.1719, 0.1691, 0.5642], ["C", 0.3354, 0.5017, 0.5654], ["C", 0.4977, 0.8317, 0.5665], ["C", 0.5023, 0.3392, 0.5645], ["C", 0.6717, 0.6685, 0.5636], ["C", 0.8338, 0.0006, 0.5656], ["C", 0.6648, 0.1655, 0.567], ["C", 0.8329, 0.498, 0.5661], ["C", 0.0016, 0.8404, 0.5642], ["C", 0.9987, 0.3314, 0.5651], ["Si", 0.1668, 0.6665, 0.5253], ["Si", 0.3337, 0.0001, 0.526], ["Si", 0.1678, 0.1666, 0.5248], ["Si", 0.3338, 0.5005, 0.5254], ["Si", 0.4987, 0.8331, 0.526], ["Si", 0.5004, 0.3346, 0.5251], ["Si", 0.6676, 0.6666, 0.5245], ["Si", 0.8335, 0.0001, 0.5255], ["Si", 0.6662, 0.1661, 0.5263], ["Si", 0.833, 0.4988, 0.5256], ["Si", 0.0001, 0.8352, 0.5248], ["Si", 0.999, 0.3328, 0.5254], ["C", 0.1667, 0.5, 0.512], ["C", 0.3333, 0.8333, 0.512], ["C", 0.1667, 1.0, 0.512], ["C", 0.3333, 0.3333, 0.512], ["C", 0.5, 0.6667, 0.512], ["C", 0.5, 0.1667, 0.512], ["C", 0.6667, 0.5, 0.512], ["C", 0.8333, 0.8333, 0.512], ["C", 0.6667, 1.0, 0.512], ["C", 0.8333, 0.3333, 0.512], ["C", 0.0, 0.6667, 0.512], ["C", 0.0, 0.1667, 0.512], ["Si", 0.1667, 0.5, 0.4721], ["Si", 0.3333, 0.8333, 0.4721], ["Si", 0.1667, 1.0, 0.4721], ["Si", 0.3333, 0.3333, 0.4721], ["Si", 0.5, 0.6667, 0.4721], ["Si", 0.5, 0.1667, 0.4721], ["Si", 0.6667, 0.5, 0.4721], ["Si", 0.8333, 0.8333, 0.4721], ["Si", 0.6667, 1.0, 0.4721], ["Si", 0.8333, 0.3333, 0.4721], ["Si", 0.0, 0.6667, 0.4721], ["Si", 0.0, 0.1667, 0.4721], ["C", 0.1667, 0.6667, 0.4588], ["C", 0.3333, 0.0, 0.4588], ["C", 0.1667, 0.1667, 0.4588], ["C", 0.3333, 0.5, 0.4588], ["C", 0.5, 0.8333, 0.4588], ["C", 0.5, 0.3333, 0.4588], ["C", 0.6667, 0.6667, 0.4588], ["C", 0.8333, 0.0, 0.4588], ["C", 0.6667, 0.1667, 0.4588], ["C", 0.8333, 0.5, 0.4588], ["C", 0.0, 0.8333, 0.4588], ["C", 0.0, 0.3333, 0.4588], ["Si", 0.1667, 0.6667, 0.4189], ["Si", 0.3333, 0.0, 0.4189], ["Si", 0.1667, 0.1667, 0.4189], ["Si", 0.3333, 0.5, 0.4189], ["Si", 0.5, 0.8333, 0.4189], ["Si", 0.5, 0.3333, 0.4189], ["Si", 0.6667, 0.6667, 0.4189], ["Si", 0.8333, 0.0, 0.4189], ["Si", 0.6667, 0.1667, 0.4189], ["Si", 0.8333, 0.5, 0.4189], ["Si", 0.0, 0.8333, 0.4189], ["Si", 0.0, 0.3333, 0.4189], ["C", 1.0, 0.5, 0.4058], ["C", 0.1667, 0.8333, 0.4058], ["C", 0.0, 0.0, 0.4058], ["C", 0.1667, 0.3333, 0.4058], ["C", 0.3333, 0.6667, 0.4058], ["C", 0.3333, 0.1667, 0.4058], ["C", 0.5, 0.5, 0.4058], ["C", 0.6667, 0.8333, 0.4058], ["C", 0.5, 1.0, 0.4058], ["C", 0.6667, 0.3333, 0.4058], ["C", 0.8333, 0.6667, 0.4058], ["C", 0.8333, 0.1667, 0.4058], ["Si", 1.0, 0.5, 0.3658], ["Si", 0.1667, 0.8333, 0.3658], ["Si", 0.0, 0.0, 0.3658], ["Si", 0.1667, 0.3333, 0.3658], ["Si", 0.3333, 0.6667, 0.3658], ["Si", 0.3333, 0.1667, 0.3658], ["Si", 0.5, 0.5, 0.3658], ["Si", 0.6667, 0.8333, 0.3658], ["Si", 0.5, 1.0, 0.3658], ["Si", 0.6667, 0.3333, 0.3658], ["Si", 0.8333, 0.6667, 0.3658], ["Si", 0.8333, 0.1667, 0.3658], ["C", 0.1667, 0.6667, 0.3525], ["C", 0.3333, 0.0, 0.3525], ["C", 0.1667, 0.1667, 0.3525], ["C", 0.3333, 0.5, 0.3525], ["C", 0.5, 0.8333, 0.3525], ["C", 0.5, 0.3333, 0.3525], ["C", 0.6667, 0.6667, 0.3525], ["C", 0.8333, 0.0, 0.3525], ["C", 0.6667, 0.1667, 0.3525], ["C", 0.8333, 0.5, 0.3525], ["C", 0.0, 0.8333, 0.3525], ["C", 0.0, 0.3333, 0.3525], ["H", 0.1667, 0.6667, 0.3299], ["H", 0.3333, 0.0, 0.3299], ["H", 0.1667, 0.1667, 0.3299], ["H", 0.3333, 0.5, 0.3299], ["H", 0.5, 0.8333, 0.3299], ["H", 0.5, 0.3333, 0.3299], ["H", 0.6667, 0.6667, 0.3299], ["H", 0.8333, 0.0, 0.3299], ["H", 0.6667, 0.1667, 0.3299], ["H", 0.8333, 0.5, 0.3299], ["H", 0.0, 0.8333, 0.3299], ["H", 0.0, 0.3333, 0.3299], ["Si", 0.9941, 0.4975, 0.0007], ["Si", 0.1595, 0.8278, 0.0013], ["Si", 0.9969, 0.9914, 0.9977], ["Si", 0.1667, 0.3336, 0.0002], ["Si", 0.3339, 0.6641, 0.0008], ["Si", 0.3341, 0.1619, 0.9997], ["Si", 0.4997, 0.499, 0.0006], ["Si", 0.6653, 0.837, 0.9999], ["Si", 0.4934, 0.999, 0.0001], ["Si", 0.6718, 0.3356, 0.9997], ["Si", 0.8286, 0.6663, 0.002], ["Si", 0.8415, 0.1678, 0.9978], ["C", 0.1658, 0.6628, 0.0126], ["C", 0.3284, 0.9962, 0.0143], ["C", 0.1658, 0.1643, 0.0111], ["C", 0.3336, 0.4981, 0.0136], ["C", 0.4973, 0.8339, 0.0129], ["C", 0.5012, 0.3318, 0.0121], ["C", 0.6625, 0.6674, 0.0135], ["C", 0.8343, 0.9996, 0.0123], ["C", 0.6681, 0.165, 0.011], ["C", 0.8318, 0.5009, 0.0145], ["C", 0.9964, 0.8299, 0.0146], ["C", 0.0013, 0.3346, 0.0134], ["Si", 0.1664, 0.6656, 0.0531], ["Si", 0.3321, 0.9992, 0.0535], ["Si", 0.166, 0.1655, 0.0523], ["Si", 0.3333, 0.4995, 0.0534], ["Si", 0.4995, 0.8337, 0.0531], ["Si", 0.5003, 0.333, 0.0528], ["Si", 0.6659, 0.6671, 0.0533], ["Si", 0.8338, 0.0, 0.0524], ["Si", 0.6673, 0.1662, 0.0522], ["Si", 0.8331, 0.5002, 0.0537], ["Si", 0.9992, 0.833, 0.0536], ["Si", 0.0002, 0.3334, 0.0531], ["C", 0.1667, 0.5, 0.0663], ["C", 0.3333, 0.8333, 0.0663], ["C", 0.1667, 1.0, 0.0663], ["C", 0.3333, 0.3333, 0.0663], ["C", 0.5, 0.6667, 0.0663], ["C", 0.5, 0.1667, 0.0663], ["C", 0.6667, 0.5, 0.0663], ["C", 0.8333, 0.8333, 0.0663], ["C", 0.6667, 1.0, 0.0663], ["C", 0.8333, 0.3333, 0.0663], ["C", 0.0, 0.6667, 0.0663], ["C", 0.0, 0.1667, 0.0663], ["Si", 0.1667, 0.5, 0.1063], ["Si", 0.3333, 0.8333, 0.1063], ["Si", 0.1667, 1.0, 0.1063], ["Si", 0.3333, 0.3333, 0.1063], ["Si", 0.5, 0.6667, 0.1063], ["Si", 0.5, 0.1667, 0.1063], ["Si", 0.6667, 0.5, 0.1063], ["Si", 0.8333, 0.8333, 0.1063], ["Si", 0.6667, 1.0, 0.1063], ["Si", 0.8333, 0.3333, 0.1063], ["Si", 0.0, 0.6667, 0.1063], ["Si", 0.0, 0.1667, 0.1063], ["C", 0.1667, 0.6667, 0.1196], ["C", 0.3333, 0.0, 0.1196], ["C", 0.1667, 0.1667, 0.1196], ["C", 0.3333, 0.5, 0.1196], ["C", 0.5, 0.8333, 0.1196], ["C", 0.5, 0.3333, 0.1196], ["C", 0.6667, 0.6667, 0.1196], ["C", 0.8333, 0.0, 0.1196], ["C", 0.6667, 0.1667, 0.1196], ["C", 0.8333, 0.5, 0.1196], ["C", 0.0, 0.8333, 0.1196], ["C", 0.0, 0.3333, 0.1196], ["Si", 0.1667, 0.6667, 0.1594], ["Si", 0.3333, 0.0, 0.1594], ["Si", 0.1667, 0.1667, 0.1594], ["Si", 0.3333, 0.5, 0.1594], ["Si", 0.5, 0.8333, 0.1594], ["Si", 0.5, 0.3333, 0.1594], ["Si", 0.6667, 0.6667, 0.1594], ["Si", 0.8333, 0.0, 0.1594], ["Si", 0.6667, 0.1667, 0.1594], ["Si", 0.8333, 0.5, 0.1594], ["Si", 0.0, 0.8333, 0.1594], ["Si", 0.0, 0.3333, 0.1594], ["C", 1.0, 0.5, 0.1726], ["C", 0.1667, 0.8333, 0.1726], ["C", 0.0, 0.0, 0.1726], ["C", 0.1667, 0.3333, 0.1726], ["C", 0.3333, 0.6667, 0.1726], ["C", 0.3333, 0.1667, 0.1726], ["C", 0.5, 0.5, 0.1726], ["C", 0.6667, 0.8333, 0.1726], ["C", 0.5, 1.0, 0.1726], ["C", 0.6667, 0.3333, 0.1726], ["C", 0.8333, 0.6667, 0.1726], ["C", 0.8333, 0.1667, 0.1726], ["Si", 1.0, 0.5, 0.2125], ["Si", 0.1667, 0.8333, 0.2125], ["Si", 0.0, 0.0, 0.2125], ["Si", 0.1667, 0.3333, 0.2125], ["Si", 0.3333, 0.6667, 0.2125], ["Si", 0.3333, 0.1667, 0.2125], ["Si", 0.5, 0.5, 0.2125], ["Si", 0.6667, 0.8333, 0.2125], ["Si", 0.5, 1.0, 0.2125], ["Si", 0.6667, 0.3333, 0.2125], ["Si", 0.8333, 0.6667, 0.2125], ["Si", 0.8333, 0.1667, 0.2125], ["C", 0.1667, 0.6667, 0.2259], ["C", 0.3333, 0.0, 0.2259], ["C", 0.1667, 0.1667, 0.2259], ["C", 0.3333, 0.5, 0.2259], ["C", 0.5, 0.8333, 0.2259], ["C", 0.5, 0.3333, 0.2259], ["C", 0.6667, 0.6667, 0.2259], ["C", 0.8333, 0.0, 0.2259], ["C", 0.6667, 0.1667, 0.2259], ["C", 0.8333, 0.5, 0.2259], ["C", 0.0, 0.8333, 0.2259], ["C", 0.0, 0.3333, 0.2259], ["H", 0.1667, 0.6667, 0.2484], ["H", 0.3333, 0.0, 0.2484], ["H", 0.1667, 0.1667, 0.2484], ["H", 0.3333, 0.5, 0.2484], ["H", 0.5, 0.8333, 0.2484], ["H", 0.5, 0.3333, 0.2484], ["H", 0.6667, 0.6667, 0.2484], ["H", 0.8333, 0.0, 0.2484], ["H", 0.6667, 0.1667, 0.2484], ["H", 0.8333, 0.5, 0.2484], ["H", 0.0, 0.8333, 0.2484], ["H", 0.0, 0.3333, 0.2484], ["O", 0.9711, 0.6012, 0.885], ["O", 0.5968, 0.1963, 0.6857], ["Be", 0.1701, 0.8011, 0.9351], ["O", 0.6839, 0.6932, 0.6513], ["O", 0.1854, 0.5122, 0.7916], ["O", 0.8163, 0.2021, 0.6691], ["B", 0.89, 0.4915, 0.7007], ["B", 0.181, 0.3477, 0.6643], ["B", 0.1705, 0.0346, 0.857], ["O", 0.2996, 0.9716, 0.9286], ["O", 0.5287, 0.9531, 0.6741], ["O", 0.9068, 0.8708, 0.6739], ["O", 0.1279, 0.8104, 0.6111], ["B", 0.7436, 0.2635, 0.6771], ["Be", 0.3071, 0.0428, 0.9001], ["O", 0.8343, 0.5005, 0.9261], ["Be", 0.6964, 0.5765, 0.7146], ["B", 0.9371, 0.6205, 0.9111], ["O", 0.7017, 0.3622, 0.9652], ["B", 0.3585, 0.7209, 0.9399], ["O", 0.0086, 0.757, 0.9236], ["O", 0.6004, 0.1253, 0.8032], ["B", 0.1555, 0.5512, 0.6839], ["O", 0.1072, 0.8612, 0.6949], ["O", 0.1324, 0.8123, 0.9674], ["B", 0.3211, 0.678, 0.7235], ["O", 0.0265, 0.9753, 0.8492], ["O", 0.5359, 0.2645, 0.844], ["Be", 0.8092, 0.1104, 0.6443], ["O", 0.2255, 0.5353, 0.8798], ["Be", 0.445, 0.3974, 0.6775], ["O", 0.4443, 0.6221, 0.8335], ["O", 0.7867, 0.0102, 0.7994], ["Be", 0.6463, 0.0213, 0.807], ["Be", 0.476, 0.519, 0.8476], ["O", 0.0787, 0.5522, 0.8417], ["B", 0.4979, 0.2877, 0.6265], ["O", 0.3316, 0.759, 0.8196], ["B", 0.0011, 0.8192, 0.6723], ["O", 0.9651, 0.4884, 0.9659], ["Be", 0.34, 0.4763, 0.9519], ["O", 0.0141, 0.4994, 0.613], ["B", 0.6059, 0.7864, 0.9395], ["O", 0.2898, 0.9333, 0.6583], ["B", 0.0572, 0.7723, 0.7794], ["O", 0.3657, 0.2056, 0.613], ["Be", 0.1544, 0.5268, 0.6267], ["O", 0.2882, 0.0846, 0.8407], ["O", 0.5356, 0.5413, 0.6126], ["Be", 0.6639, 0.616, 0.9508], ["B", 0.0832, 0.3798, 0.7815], ["O", 0.623, 0.8107, 0.6969], ["O", 0.4896, 0.9872, 0.6157], ["O", 0.0281, 0.8698, 0.7947], ["O", 0.2984, 0.3811, 0.6787], ["O", 0.8334, 0.1522, 0.614], ["B", 0.3711, 0.0386, 0.9532], ["O", 0.2273, 0.6862, 0.9273], ["Be", 0.0209, 0.2886, 0.949], ["B", 0.4415, 0.7394, 0.8256], ["B", 0.8959, 0.3283, 0.743], ["O", 0.3443, 0.6464, 0.9656], ["B", 0.7207, 0.8822, 0.8141], ["O", 0.6543, 0.7062, 0.927], ["O", 0.737, 0.94, 0.6581], ["O", 0.7909, 0.4146, 0.6768], ["B", 0.6623, 0.1419, 0.7428], ["O", 0.2902, 0.6334, 0.6953], ["Be", 0.9762, 0.8108, 0.9541], ["Be", 0.9781, 0.6141, 0.8538], ["B", 0.6238, 0.6753, 0.6244], ["O", 0.8162, 0.6697, 0.9669], ["B", 0.6001, 0.2233, 0.7857], ["B", 0.1009, 0.4737, 0.8621], ["Be", 0.918, 0.1025, 0.7779], ["O", 0.3154, 0.4961, 0.9197], ["O", 0.9049, 0.6816, 0.8363], ["O", 0.628, 0.3234, 0.6135], ["B", 0.5775, 0.7269, 0.7216], ["O", 0.9683, 0.1302, 0.8944], ["O", 0.6034, 0.5022, 0.8324], ["Be", 0.4284, 0.952, 0.6449], ["O", 0.7761, 0.7978, 0.821], ["B", 0.4229, 0.1455, 0.8555], ["B", 0.9988, 0.9124, 0.7672], ["B", 0.5179, 0.0484, 0.6984], ["Be", 0.9503, 0.8441, 0.8269], ["B", 0.0896, 0.1862, 0.6252], ["O", 0.0379, 0.2467, 0.7893], ["O", 0.8822, 0.1885, 0.9646], ["O", 0.9919, 0.9582, 0.9645], ["O", 0.6608, 0.8023, 0.611], ["Be", 0.1461, 0.594, 0.7654], ["O", 0.605, 0.3479, 0.7964], ["Be", 0.0205, 0.0379, 0.882], ["O", 0.0011, 0.3344, 0.8682], ["O", 0.6626, 0.6778, 0.7313], ["O", 0.2241, 0.6863, 0.7404], ["O", 0.1601, 0.3167, 0.6108], ["Be", 0.7493, 0.6428, 0.8299], ["O", 0.8644, 0.6834, 0.6111], ["O", 0.0329, 0.8136, 0.7519], ["B", 0.8341, 0.4517, 0.9526], ["O", 0.0354, 0.3558, 0.918], ["O", 0.4898, 0.7976, 0.9281], ["Be", 0.1828, 0.6256, 0.8138], ["O", 0.4994, 0.5078, 0.9651], ["O", 0.1734, 0.0475, 0.8865], ["O", 0.5959, 0.2051, 0.757], ["O", 0.3496, 0.1441, 0.9652], ["O", 0.0877, 0.6742, 0.7874], ["O", 0.0242, 0.4155, 0.757], ["O", 0.5754, 0.4503, 0.6982], ["O", 0.5021, 0.33, 0.6539], ["O", 0.1414, 0.4598, 0.6603], ["Be", 0.6173, 0.3617, 0.6787], ["O", 0.5868, 0.8679, 0.8221], ["Be", 0.0154, 0.7462, 0.7197], ["B", 0.7768, 0.8297, 0.661], ["O", 0.3682, 0.9941, 0.7057], ["O", 0.029, 0.0496, 0.6132], ["B", 0.5793, 0.3657, 0.8238], ["O", 0.4317, 0.0929, 0.8803], ["O", 0.179, 0.3545, 0.9649], ["O", 0.6568, 0.8459, 0.9658], ["O", 0.0878, 0.2081, 0.6538], ["O", 0.9994, 0.7293, 0.6529], ["O", 0.8084, 0.1862, 0.7524], ["B", 0.9966, 0.737, 0.624], ["B", 0.9976, 0.2677, 0.8938], ["O", 0.3021, 0.6361, 0.6139], ["O", 0.6054, 0.0481, 0.7216], ["O", 0.8664, 0.6094, 0.7121], ["O", 0.4576, 0.9919, 0.9657], ["B", 0.6233, 0.9025, 0.6777], ["O", 0.8471, 0.3756, 0.7222], ["O", 0.4517, 0.7037, 0.7342], ["Be", 0.1738, 0.5238, 0.9142], ["B", 0.2641, 0.9332, 0.6855], ["B", 0.3269, 0.4906, 0.8907], ["O", 0.9574, 0.0013, 0.7604], ["O", 0.4028, 0.4498, 0.8755], ["O", 0.0414, 0.5567, 0.6942]]}, "definitions": "The barrier for holes is the channel's valence edge less the insulator's, and that for electrons is the insulator's conduction edge less the channel's. By our own rule, the glass's valence edge passes over one filled level for every 20 anions, which in oxides usually puts it 0.2 to 0.7 eV under the highest, and with nitrogen can put it further. Its conduction edge passes over up to as many empty levels that are spread over fewer than ten atoms.", "run_times": ["r²SCAN and HSE06 on the channel's crystal (8 atoms): 8 s on 16 vCPUs (Intel Xeon).", "melt, quench and vibrations of the glass with PET-MAD, 6 runs (138 atoms): 2,445 to 4,229 s each on 4 vCPUs (AMD EPYC).", "r²SCAN relaxation of the glass in the DFT code, 6 runs (138 atoms): 174 to 626 s each on 16 vCPUs (Intel Xeon).", "levels of the glass in the DFT code, once with HSE06 and twice with dielectric-dependent PBE0, 6 runs (138 atoms): 273 to 420 s each on 16 vCPUs (Intel Xeon).", "melt and quench of the insulator on the channel with PET-MAD, 10 runs (311 atoms): 763 to 2,041 s each on 16 vCPUs (AMD EPYC, Intel Xeon).", "r²SCAN relaxation of the stack in the DFT code, 10 runs (407 atoms): 198 to 306 s each on 16 vCPUs (Intel Xeon)."]}